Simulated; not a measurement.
{"material": "amorphous SiO₂/largely crystalline HfO₂ with an oxide layer of 75% Ti and 25% Ta", "family": "dipole layers between amorphous silica and largely crystalline hafnia", "design": {"dopant": "Ti", "codopant": "Ta", "share": 25}, "added_cations_1e14_per_cm2": {"Ta": 1.81, "Ti": 5.44}, "method": "Learned potentials made this structure. NEP89 quenched the two films, and PET-MAD relaxed them, and then, with every mass set to 25 u, melted the middle of the stack at 5000 K, held it at 3200 K for 4.5 ps, cooled it to 1400 K in 9 ps and then to 100 K, and relaxed it. r²SCAN at 500 eV (PAW, Γ point, dipole correction) then relaxed it for up to 12 steps, towards 0.12 eV/Å. Atoms tagged 0 stayed where the potentials put them, and those tagged 2 moved as one body. The undoped stacks' and crystalline oxides' values were calculated beforehand in the DFT code, with the same PAW files. A threshold shift is the vacuum step of a blank, which is the same stack with a layer of HfO₂, less this stack's.", "check_against_measurements": "This method missed its check: for six elements, differences between mean shifts were 0.32 V off, where 0.25 was allowed and predicting no change gives 0.44. That supports a large change's direction, and not its size. The other quantities are unchecked. Measured with Ti alone, in other stacks: about +0.25 V for 1 nm of its oxide (Maeng et al., Applied Physics Letters 96, 082905, 2010).", "limits": "There is no silicon channel, gate metal or fixed charge, and the layer was put at the interface by hand. The potentials have no explicit long-range electrostatics. PET-MAD's energies favour large dipoles more than r²SCAN's do, so it probably exaggerates differences between layers. The slab's free faces can set its gap. The melt's height is fixed by an assumed volume for each oxide, which the added thickness mostly repeats.", "note": "This is one small glass. Its step scatters from glass to glass by 0.6 to 1.2 V, depending on the layer, so only the mean of many is a prediction. A state's shares are as the DFT code divides it among the atoms, and another division would give other shares.", "zero_of_the_shifts": "The blank only adds HfO₂ to HfO₂, which should shift nothing, yet its vacuum step lies 0.26 ± 0.05 V from that of the stack with no layer, for an unknown cause. So the zero of these shifts is unsure by about that much, and those from the blank were mostly more negative than the measured ones.", "threshold_shift_of_all_cells_V": {"mean": -0.002, "standard_error": 0.066, "cells": 128, "mean_from_the_stack_with_no_layer": 0.263}, "r2SCAN": {"vacuum_step_hafnia_less_silica_eV": -2.32, "slab_gap_eV": 3.566, "highest_filled_state_shares": {"O": 0.95, "Si": 0.02, "Hf": 0.01, "Ti": 0.03, "Ta": 0.0}, "lowest_empty_state_shares": {"O": 0.2, "Si": 0.0, "Hf": 0.04, "Ti": 0.74, "Ta": 0.02}, "threshold_shift_V": 1.572, "largest_force_left_eV_per_angstrom": 0.1, "dopants": {"Ta": {"effective_coordination_number": 4.57, "oxygen_bond_angstrom": 1.905, "share_of_its_oxygens_on_Si": 0.0, "share_of_its_oxygens_on_Hf": 0.5}, "Ti": {"effective_coordination_number": 4.31, "oxygen_bond_angstrom": 1.874, "share_of_its_oxygens_on_Si": 0.24, "share_of_its_oxygens_on_Hf": 0.33}}, "Si_O_Si_bridges": 45, "oxygens_on_one_Si": 6, "O_O_bonds": 0}, "structure_from_the_learned_potentials": {"cell_angstrom": [10.5, 10.5, 29.0], "elements": "O Si Si O Si Si O O O O O O O O Si Si O Si O O Si O Si O O O O O O O O O Si Si Si Si O Si O O O O O O O O O Si Si Si O O Si O Si Si Si O O Si O Si O O O O O O O O Si O O O O Hf O Hf Hf O O Hf O O Hf O O O O O O O O O Hf O O O O Hf Hf O Hf Hf Hf O O Hf O Hf O O Hf Hf Hf O Hf O Hf Hf O Hf O O O O O O O O O O O O Hf O O Hf O O Hf Hf O O O O O O Ti O Ti O Ti O Ta O O O O Ti O O O O Ti Ti Ta O O", "tags": "0011110101001001111010101000011110000011100111111000010001011110000010012121122121112112222211121212122112222122222112121111111221211112222112121111111111111111111111111", "positions_angstrom": [[3.792, 8.636, 7.702], [7.759, 6.128, 5.969], [9.811, 1.0, 9.434], [6.772, 8.336, 12.381], [10.376, 8.719, 8.866], [1.66, 9.925, 10.698], [2.529, 9.743, 5.772], [4.118, 5.169, 9.932], [0.84, 8.974, 7.576], [9.553, 7.362, 9.0], [9.82, 1.981, 8.104], [0.315, 0.647, 6.084], [0.932, 8.619, 10.083], [5.934, 2.507, 5.678], [5.158, 8.145, 8.443], [5.555, 0.711, 12.147], [8.104, 3.726, 11.827], [3.16, 1.152, 9.137], [4.692, 1.969, 12.721], [5.305, 6.587, 8.06], [1.834, 2.755, 11.503], [7.894, 6.068, 7.58], [5.009, 5.588, 11.256], [7.062, 10.428, 5.632], [6.59, 3.199, 9.623], [6.581, 5.103, 5.52], [7.075, 1.338, 7.83], [5.059, 8.904, 5.395], [7.426, 7.683, 5.56], [5.352, 8.47, 9.988], [4.692, 9.813, 12.15], [6.806, 0.402, 13.153], [7.446, 4.306, 10.452], [0.003, 4.905, 6.107], [1.467, 10.311, 6.857], [2.9, 5.617, 5.902], [6.392, 8.9, 7.7], [5.436, 4.038, 5.986], [5.133, 4.528, 12.464], [4.544, 7.015, 11.876], [8.938, 1.655, 10.639], [0.161, 3.307, 5.954], [8.515, 2.015, 5.781], [6.542, 5.621, 10.7], [1.665, 9.558, 12.244], [0.71, 0.699, 10.244], [2.696, 2.374, 10.139], [9.393, 2.734, 11.796], [6.1, 1.711, 9.124], [7.073, 1.446, 6.212], [10.377, 5.223, 7.706], [4.625, 1.343, 8.41], [3.629, 8.592, 6.066], [8.771, 4.836, 9.696], [6.535, 8.962, 6.061], [9.963, 1.967, 6.484], [4.356, 5.309, 8.325], [2.754, 3.822, 12.293], [9.2, 5.596, 5.386], [4.118, 3.455, 13.128], [3.096, 10.31, 10.065], [5.339, 8.419, 11.616], [9.363, 10.0, 8.972], [1.372, 5.433, 5.434], [4.016, 4.548, 5.314], [2.956, 5.472, 7.527], [5.168, 4.098, 7.601], [2.117, 0.875, 7.931], [0.393, 2.778, 15.728], [3.246, 7.139, 5.494], [9.157, 5.873, 8.559], [6.028, 0.938, 10.575], [4.32, 7.369, 23.686], [3.885, 3.737, 14.704], [0.822, 10.183, 23.641], [7.918, 7.799, 18.497], [4.315, 1.081, 19.987], [0.822, 3.563, 22.151], [4.322, 8.815, 22.164], [2.276, 9.11, 17.993], [6.074, 4.978, 21.669], [3.132, 4.981, 16.111], [7.856, 3.847, 19.887], [9.204, 1.468, 18.498], [4.321, 3.562, 22.153], [7.773, 6.457, 19.951], [1.622, 1.657, 12.711], [6.074, 10.228, 21.679], [0.821, 4.928, 23.626], [7.819, 10.182, 23.64], [7.824, 4.929, 23.626], [2.572, 4.977, 21.67], [9.613, 3.89, 17.887], [6.326, 1.411, 18.455], [2.576, 5.133, 19.479], [7.819, 2.125, 23.682], [6.604, 8.311, 15.101], [7.819, 7.369, 23.684], [2.742, 1.065, 15.1], [6.071, 6.224, 23.256], [0.905, 7.609, 18.246], [4.32, 2.123, 23.684], [0.822, 8.816, 22.166], [0.533, 2.411, 17.977], [4.486, 2.488, 18.546], [2.572, 2.448, 21.868], [9.572, 7.702, 21.874], [7.822, 8.816, 22.165], [9.57, 10.228, 21.684], [5.997, 5.389, 19.48], [6.071, 7.702, 21.873], [2.571, 10.229, 21.681], [9.571, 6.223, 23.256], [9.57, 0.981, 23.265], [2.571, 6.224, 23.256], [0.806, 9.022, 20.026], [9.63, 5.152, 19.543], [0.822, 2.125, 23.68], [9.795, 10.367, 19.577], [6.071, 0.977, 23.263], [6.278, 9.091, 17.925], [2.677, 10.305, 19.585], [9.278, 5.164, 14.828], [5.904, 3.925, 18.008], [0.874, 6.295, 19.86], [2.205, 6.139, 17.719], [7.917, 2.875, 16.015], [9.57, 2.45, 21.87], [4.326, 10.181, 23.638], [9.328, 8.228, 14.58], [4.322, 4.928, 23.626], [9.536, 6.606, 18.081], [4.317, 9.066, 20.03], [2.82, 3.636, 17.784], [7.727, 2.858, 18.016], [9.572, 4.977, 21.668], [6.07, 2.449, 21.869], [7.82, 3.564, 22.151], [2.572, 7.703, 21.874], [4.264, 3.763, 20.051], [5.899, 10.234, 19.574], [2.571, 0.979, 23.264], [7.859, 9.352, 19.99], [0.822, 7.369, 23.685], [4.43, 6.428, 15.956], [0.326, 3.331, 11.256], [0.512, 10.147, 14.44], [9.542, 9.143, 17.948], [7.672, 9.347, 13.627], [4.259, 6.234, 19.559], [1.148, 1.398, 14.442], [9.57, 2.365, 13.4], [0.128, 8.928, 13.03], [1.532, 5.467, 15.14], [0.049, 6.584, 14.829], [0.715, 0.492, 16.76], [3.26, 0.96, 17.792], [0.578, 7.09, 13.14], [1.012, 1.056, 19.478], [9.274, 3.344, 14.991], [6.465, 6.638, 17.718], [0.619, 7.846, 16.203], [8.447, 10.392, 15.455], [4.09, 9.251, 16.102], [2.662, 10.344, 16.504], [9.88, 9.662, 15.98], [5.444, 7.956, 16.426], [0.813, 3.728, 19.811], [9.125, 9.564, 12.402]]}, "structure_after_r2SCAN": {"cell_angstrom": [10.5, 10.5, 29.0], "elements": "O Si Si O Si Si O O O O O O O O Si Si O Si O O Si O Si O O O O O O O O O Si Si Si Si O Si O O O O O O O O O Si Si Si O O Si O Si Si Si O O Si O Si O O O O O O O O Si O O O O Hf O Hf Hf O O Hf O O Hf O O O O O O O O O Hf O O O O Hf Hf O Hf Hf Hf O O Hf O Hf O O Hf Hf Hf O Hf O Hf Hf O Hf O O O O O O O O O O O O Hf O O Hf O O Hf Hf O O O O O O Ti O Ti O Ti O Ta O O O O Ti O O O O Ti Ti Ta O O", "tags": "0011110101001001111010101000011110000011100111111000010001011110000010012121122121112112222211121212122112222122222112121111111221211112222112121111111111111111111111111", "positions_angstrom": [[3.792, 8.636, 7.702], [7.759, 6.128, 5.969], [9.811, 0.987, 9.408], [6.794, 8.14, 12.201], [10.363, 8.724, 8.86], [1.705, 9.969, 10.686], [2.529, 9.743, 5.772], [4.117, 5.119, 9.924], [0.84, 8.974, 7.576], [9.569, 7.354, 9.017], [9.82, 1.981, 8.104], [0.315, 0.647, 6.084], [0.872, 8.662, 10.141], [5.934, 2.507, 5.678], [5.158, 8.145, 8.443], [5.658, 0.52, 12.013], [8.149, 3.727, 11.816], [3.168, 1.178, 9.096], [4.785, 1.816, 12.43], [5.305, 6.587, 8.06], [1.86, 2.788, 11.361], [7.894, 6.068, 7.58], [5.012, 5.493, 11.249], [7.062, 10.428, 5.632], [6.557, 3.124, 9.699], [6.581, 5.103, 5.52], [7.075, 1.338, 7.83], [5.059, 8.904, 5.395], [7.426, 7.683, 5.56], [5.262, 8.399, 9.989], [4.724, 9.678, 12.151], [6.913, 0.203, 13.009], [7.445, 4.27, 10.447], [0.003, 4.905, 6.107], [1.467, 10.311, 6.857], [2.9, 5.617, 5.902], [6.392, 8.9, 7.7], [5.436, 4.038, 5.986], [5.202, 4.406, 12.433], [4.506, 6.894, 11.903], [8.956, 1.653, 10.61], [0.161, 3.307, 5.954], [8.515, 2.015, 5.781], [6.536, 5.583, 10.682], [1.785, 9.487, 12.201], [0.721, 0.697, 10.2], [2.675, 2.452, 9.981], [9.434, 2.743, 11.731], [6.11, 1.652, 9.115], [7.073, 1.446, 6.212], [10.377, 5.223, 7.706], [4.625, 1.343, 8.41], [3.629, 8.592, 6.066], [8.751, 4.803, 9.661], [6.535, 8.962, 6.061], [9.963, 1.967, 6.484], [4.356, 5.309, 8.325], [2.844, 3.764, 12.178], [9.2, 5.596, 5.386], [4.204, 3.239, 12.935], [3.131, 10.363, 10.062], [5.304, 8.277, 11.592], [9.349, 9.998, 8.94], [1.372, 5.433, 5.434], [4.016, 4.548, 5.314], [2.956, 5.472, 7.527], [5.168, 4.098, 7.601], [2.117, 0.875, 7.931], [0.719, 2.406, 15.46], [3.246, 7.139, 5.494], [9.157, 5.873, 8.559], [6.139, 0.712, 10.45], [4.464, 6.822, 23.238], [3.944, 3.221, 14.521], [0.966, 9.636, 23.193], [8.056, 7.266, 18.065], [4.457, 0.558, 19.539], [0.966, 3.017, 21.703], [4.466, 8.268, 21.716], [2.424, 8.584, 17.567], [6.218, 4.432, 21.221], [3.15, 4.564, 15.752], [8.01, 3.311, 19.438], [9.36, 0.978, 18.127], [4.465, 3.016, 21.705], [7.933, 5.919, 19.511], [1.727, 1.578, 12.451], [6.218, 9.681, 21.231], [0.965, 4.382, 23.178], [7.963, 9.636, 23.192], [7.968, 4.383, 23.178], [2.716, 4.43, 21.222], [9.771, 3.392, 17.389], [6.466, 0.87, 18.021], [2.702, 4.619, 19.066], [7.963, 1.578, 23.234], [6.813, 7.782, 14.775], [7.963, 6.823, 23.236], [2.856, 0.441, 14.649], [6.215, 5.678, 22.808], [1.003, 7.137, 17.838], [4.464, 1.576, 23.236], [0.966, 8.27, 21.718], [0.734, 1.914, 17.587], [4.619, 1.965, 18.099], [2.716, 1.902, 21.42], [9.716, 7.155, 21.426], [7.965, 8.269, 21.717], [9.714, 9.682, 21.236], [6.133, 4.846, 19.034], [6.215, 7.155, 21.425], [2.715, 9.683, 21.233], [9.715, 5.677, 22.808], [9.714, 0.435, 22.817], [2.715, 5.678, 22.808], [0.954, 8.489, 19.589], [9.763, 4.637, 19.088], [0.965, 1.578, 23.232], [9.949, 9.864, 19.154], [6.215, 0.431, 22.815], [6.394, 8.534, 17.526], [2.83, 9.781, 19.143], [9.403, 4.932, 14.596], [6.045, 3.385, 17.585], [0.984, 5.783, 19.44], [2.279, 5.654, 17.318], [8.051, 2.481, 15.63], [9.714, 1.903, 21.422], [4.469, 9.634, 23.19], [9.461, 7.942, 14.152], [4.466, 4.382, 23.178], [9.677, 6.092, 17.622], [4.461, 8.538, 19.593], [2.896, 3.131, 17.428], [7.859, 2.301, 17.598], [9.716, 4.43, 21.22], [6.214, 1.903, 21.422], [7.964, 3.017, 21.703], [2.716, 7.156, 21.426], [4.413, 3.234, 19.614], [6.045, 9.702, 19.136], [2.715, 0.433, 22.816], [8.0, 8.815, 19.556], [0.965, 6.822, 23.237], [4.539, 5.903, 15.56], [0.352, 3.381, 11.193], [0.305, 10.006, 14.017], [9.694, 8.629, 17.558], [7.78, 9.108, 13.378], [4.39, 5.696, 19.092], [1.281, 1.058, 14.118], [9.697, 2.269, 13.282], [0.151, 8.66, 12.581], [1.677, 5.151, 14.63], [0.208, 6.29, 14.362], [0.85, 0.019, 16.404], [3.404, 0.441, 17.341], [0.625, 6.817, 12.64], [1.179, 0.525, 19.078], [9.518, 3.139, 14.921], [6.6, 6.085, 17.312], [0.777, 7.511, 15.757], [8.428, 9.94, 15.258], [4.261, 8.724, 15.687], [2.826, 9.792, 16.069], [9.967, 9.287, 15.606], [5.595, 7.411, 16.02], [0.922, 3.207, 19.396], [9.118, 9.314, 12.03]]}, "run_times": ["melt and quench of 2 cells with the learned potential PET-MAD, 64 runs (169 atoms): 2,321 to 8,262 s each on 4 vCPUs (AMD EPYC, Intel Xeon).", "r²SCAN relaxation, 128 runs (169 atoms): 108 to 1,834 s each on 16 vCPUs (AMD EPYC, Intel Xeon).", "HSE06 single point, 4 runs (169 atoms): 456 to 996 s each on 16 vCPUs (AMD EPYC, Intel Xeon)."]}